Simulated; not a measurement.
{"film": "amorphous In–Ga oxide (In:Ga = 1:2)", "defect": "one added Cl", "series": "Added Cl atoms in amorphous In–Ga oxide (In:Ga = 1:2), from site to site", "method": "Plane-wave PAW DFT in our DFT code, at the one k-point (¼, ¼, ¼) and at the film's own fixed lattice. r²SCAN found the structures, with the middle of a smooth cutoff at 330 eV in the searches and then at 540 eV. HSE06, DD-PBE0 and HISS are single points at those structures, at 510 eV. DD-PBE0 has 1/ε∞ = 0.284 of exact exchange, by the film's calculated ε∞, and HISS is a double range-separated hybrid. An even number of electrons was relaxed without spin, and then tested for a lower magnetic state in r²SCAN, but not in the hybrids. \"HSE06, relaxed\" is no single point, but has each structure converged again in HSE06. At each charge DFT relaxed starting structures about the site. Where a first round of those gave a form of the wanted sort, with an even number of electrons, a learned potential proposed more. The lowest form of that sort was taken, which needn't be the lowest in the cell. Where hops were searched, it then settled, step by step, into any lower minimum that it reaches with its charge kept, either over less than 0.2 eV or, if that minimum is no hop away, by a way no higher than its lowest hop. The film wasn't annealed about it. Only the ion Cl⁻ was searched, between the film's atoms or in the place of an O that it pushes out. The first starts lay within about 3.5 Å of the chosen O, and were followed wherever they relaxed to. A formation energy has the Fermi level at the same method's conduction edge, counts Cl from ½Cl₂ at rest, and has Kumagai and Oba's correction for a charge's images. The edges are from a 2×2×2 mesh through Γ. Electrons that spread over more than a quarter of the atoms are the band's, and give no value. Atoms' charges and spins, lengths and harmonic wavenumbers are r²SCAN's, the last with all but the defect's own atoms held. A free energy adds the ideal gases, those atoms' modes and an O₂'s spin states, less the chosen O's three modes for each O of the film that those atoms include or replace, and no other change in the film's vibrations or edges. To see whether the glass itself had relaxed, each of r²SCAN's forms was undone and relaxed, which can miss a gain. A form one hop away wasn't, and may include one. It's the end of a hop that was recorded, and others may end lower. In, Ga and Zn count as bonded to O, F or N within 2.65, 2.35 and 2.5 Å, and to Cl within 0.35 more. Two anions are bonded within 2.1 Å, or 2.3 with Cl. A metal's count of O leaves out an added O₂. Its bond to O is broken or made if it passes that length by 0.15 Å on both sides. Coordinates are in Å from the middle of the defect's anions, or from the O that has most of a lone hole, as are a form's distances to the chosen site and to other forms. The film's change leaves out any atom that is added or taken out, with its bonds.", "film's_making": "The film is modelled by 8 cubic, periodic and stoichiometric cells of 180 atoms, with no surface and no hydrogen of their own. A learned potential cooled each from a melt, at 10 K/ps from 1,900 to 700 K, at no pressure. r²SCAN relaxed the cells to zero pressure, though a cube keeps a shear stress of about 1 GPa, and aged them: it put a vacancy (neutral, and +2) or a proton at each O, or a hydride beside each metal atom, relaxed, undid that and relaxed again, and kept any form that was over 0.04 eV lower with no O–O or metal–metal bond. A wider search can still find lower ones. A sputtered or ALD film isn't made so, and its structure may differ.", "known_errors": "At 30 sites of ten such defects in three compositions, r²SCAN's search was repeated with up to twice the starts and other random shakes. Of their 55 forms, 51 kept their energy within 0.05 eV. The other four differed by 0.3 to 0.5 eV (20 to 35% of r²SCAN's mean gap), two each way, so a search can miss a lower form. In cells four times as large, relaxed again in r²SCAN at the lower cutoff and with no new search, 55 formation energies moved by 0.13 eV, and 39 levels by 0.12 (root mean squares; both about 9% of that gap). Those of charged added O, of two holes and of two trapped electrons moved by up to 0.5. At the same structures, 16 r²SCAN levels differed in VASP by 0.04 eV, and 47 formation energies by 0.08 (root mean squares; 3 and 6% of that gap).", "lab_check": "No energy or level of this defect in an amorphous film was compared with a measurement, so those and their trends with composition are unchecked. In crystals, the enthalpies of making ZnCl₂, GaCl₃ and InCl₃ from their metals' oxides and Cl₂, with O₂ given off, were compared with measured ones, at 298 K and with r²SCAN's harmonic modes. HSE06's were 0.06 eV off for each Cl (a root mean square; 25% of these small enthalpies), within our bar of 0.2 eV, r²SCAN's 28%, DD-PBE0's 24% and HISS's 9%. HSE06's changes between metals were off by 12% of the measured changes, within our bar of 50%. None has dispersion, which would lower these open crystals, so errors may cancel there. HSE06's gap of amorphous InGaZnO₄ is 21% under measured ones, and DD-PBE0's and HISS's are 8 to 9% over.", "cell": {"atoms": "In24 Ga48 O108", "side_Å": 12.97, "film's_density_g/cm³": 5.82}, "site": "cell 3, site 164, an O that was chosen at random, apart from its cell's others", "cell's_gap_eV": {"r²SCAN": 1.88, "HSE06": 2.96, "DD-PBE0": 3.99, "HISS": 3.95, "HSE06, relaxed": 3.03}, "calculated_static_permittivity_in_the_correction": 12.8, "charges": [{"charge": "−1", "starting_structures": "45", "it_is": "a chloride ion", "its_anions": [{"atom": "Cl", "its_metals_(and_how_many_O_each_has)": "Ga at 2.62 Å (4 O), In at 2.81 Å (5 O), In at 2.83 Å (6 O)", "Bader_charge_e": -0.72}], "from_the_chosen_site_Å": 4.43, "film's_change": {"furthest_move": "O by 1.83 Å", "move_over_0.5_Å": "3 O and 1 In", "bonds_broken": "1 In–O and 3 Ga–O", "bonds_made": "1 In–O and 4 Ga–O"}, "atoms_within_3.5_Å_xyz": "Cl 0.00 0.00 0.00; Ga -0.58 2.47 0.64; O -0.50 1.59 2.25; In -1.82 0.63 -2.05; In 0.25 -0.53 2.77; Ga 2.42 0.01 -1.59; O -2.57 -0.97 -0.99; O 1.84 -1.72 -1.54; O 1.55 -1.93 1.71; O -1.80 2.30 -0.75; In -0.38 -2.45 -1.85; O 1.38 1.22 -2.49; O 1.26 2.85 0.18; O -0.83 -3.08 0.07; O 3.12 0.69 0.05; In -2.49 -1.88 0.90; Ga 2.10 -2.53 0.09; O -0.73 -0.87 -3.13; O -1.49 -1.62 2.64", "its_own_atoms'_wavenumbers_cm⁻¹": [228, 202, 170], "formation_energy_eV": {"r²SCAN": -0.88, "HSE06": -0.68, "DD-PBE0": -1.16, "HISS": -1.11, "HSE06, relaxed": -0.71}, "of_which_the_images'_correction_in_r²SCAN_eV": 0.1, "to_add_for_a_free_energy_eV": {"against": "1 bar of Cl₂", "100 °C": 0.34}}], "notes": ["At charge −1, this is the form into which it settled while its hops were searched, 0.41 eV under the first search's lowest in r²SCAN."], "note_on_the_runs": "A run of rough relaxations has up to four, with the time of all and the steps of the longest.", "run_times": ["rough r²SCAN relaxations of a search, in our DFT code, 15 runs (180 to 181 atoms): 157 to 2,288 s each on 4 vCPUs (AMD EPYC, AMD EPYC 9755, Intel Xeon).", "relaxations with a learned potential, and not DFT (181 atoms): 8 s on one shared H100.", "r²SCAN relaxation and single point, in our DFT code, 3 runs (180 to 181 atoms): 154 to 242 s each on 8 vCPUs (AMD EPYC, AMD EPYC 9755).", "single points in HSE06, DD-PBE0, HISS, with the search for lower states, in our DFT code, 2 runs (181 atoms): 72 to 75 s each on one H100.", "HSE06 relaxation and single point, in our DFT code, 2 runs (181 atoms): 23 to 25 s each on one H100.", "r²SCAN force constants by finite differences, in our DFT code, 3 runs (180 to 181 atoms): 252 to 411 s each on 8 vCPUs (AMD EPYC, AMD EPYC 9755).", "the molecule Cl₂ in each method, with its modes, in our DFT code (2 atoms): 572 s on 8 vCPUs (Intel Xeon).", "rough r²SCAN relaxations of a search, in our DFT code (180 atoms): 57 s on 8 vCPUs (AMD EPYC).", "single points in HSE06, DD-PBE0, HISS, with the search for lower states, in our DFT code (180 atoms): 37 s on one H200.", "HSE06 relaxation and single point, in our DFT code (180 atoms): 19 s on one H200.", "single points in r²SCAN, HSE06, DD-PBE0, HISS, with the search for lower states, in our DFT code (180 atoms): 122 s on one H200.", "single points in HSE06, with the search for lower states, in our DFT code (180 atoms): 35 s on one H200."]}